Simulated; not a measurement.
{"formula": "Zn3In5", "space_group": "P-1", "property": "orbital make-up of the electronic states", "method": {"name": "r²SCAN, with Löwdin's projections of the states", "program": "our DFT code", "known_error": "In our tests on 61 crystals, our DFT code and VASP agreed within 0.05 eV on a centre and 1 point on a share nine times in ten, but another choice of orbitals often changes a share by 10 to 60% of itself, and typically moves a centre by 0.1 eV, or by 0.3 for an early metal's d and 0.7 for a metal's p."}, "notes": ["Our DFT code projects the states on free atoms' orbitals, made orthogonal by Löwdin's method, and our own script averages over energy, so counts and shares are approximate.", "A shell's centre is the mean energy of the middle 80% of its filled states, over all its element's atoms, and its marks are the means around their 10% and 90% points. Its count includes its share of the bonds, so a formally empty shell has one too.", "In our tests against measurement (in arXiv:1505.05245 and arXiv:2007.11150), r²SCAN put the d states of Zn and Cd 1.6 to 3.2 eV too high.", "Energies are from the Fermi level, and states are counted down to −17 eV. A shell may have gaps between its marks, so its centre is a mean and needn't be a level. Weight in a distant band can pull a mark far out, and the centre too.", "Densities of states are of both spins, and are converged to about 5%, except beside narrow peaks and in dips. Those at the Fermi level are averaged over about 0.1 eV, so beside a steep edge they take in its tail.", "The rest of the states lies in shells that aren't named, such as most elements' outer s, or in no orbital, as between the atoms. Most metals' empty p shells aren't projected on, so their neighbours' counts and shares take in part of that weight.", "These states are calculated without spin–orbit coupling, which would split In 5p."], "caution": "The crystal's structure or ground state is in some doubt; see the notes after the results.", "values": {"filled_shells": {"Zn 3d": {"electrons_per_atom": 10.0, "centre_eV": -7.73, "lower_mark_eV": -8.0, "upper_mark_eV": -7.4}, "In 5s": {"electrons_per_atom": 1.4, "centre_eV": -5.06, "lower_mark_eV": -8.6, "upper_mark_eV": -1.3}, "In 5p": {"electrons_per_atom": 2.2, "centre_eV": -3.34, "lower_mark_eV": -7.7, "upper_mark_eV": -0.5}}, "states_at_the_fermi_level_per_eV_per_atom": 0.34, "mean_states_per_eV_per_atom_in_ranges_from_the_fermi_level": {"−1.5 to 0 eV": 0.39, "−0.3 to 0 eV": 0.35, "0 to 0.3 eV": 0.37, "0 to 1.5 eV": 0.36}, "shares_at_the_fermi_level_percent": {"In 5p": 65, "In 5s": 18, "Zn 3d": 1, "the rest": 16}, "states_at_the_fermi_level_per_eV_per_atom_of_its_element": {"Zn 3d": 0.008, "In 5s": 0.098, "In 5p": 0.36}}, "structure": {"cell": {"a": 7.307, "b": 7.288, "c": 7.148, "alpha": 82.74, "beta": 77.68, "gamma": 79.93}, "sites": [["Zn", "2i", 0.1837, 0.5073, 0.2176], ["Zn", "2i", 0.3513, -0.0172, 0.946], ["Zn", "2i", 0.2259, 0.9148, 0.6662], ["In", "2i", -0.1385, 0.1212, 0.6845], ["In", "2i", -0.0279, 0.7486, 0.9711], ["In", "2i", 0.2087, 0.5285, 0.6078], ["In", "2i", 0.3849, 0.1814, 0.375], ["In", "2i", 0.4535, 0.3541, 0.8871]], "relaxed_in": "r²SCAN", "starting_structure": "a calculated one from the Alexandria database"}, "ground_state": {"method": "r²SCAN", "program": "our DFT code", "energy_above_hull_meV_per_atom": 65, "magnetic_order": "none"}, "notes_on_the_results": {"notes": ["Within 1.5 eV of the Fermi level the density of states, per eV and atom and averaged over about 0.1 eV, is highest (0.43) at −1.10 eV. Within 1.5 eV of the Fermi level it is lowest (0.33) at +0.60 eV.", "The remaining notes are on the crystal's structure and ground state.", "The crystal's relaxation moved far from the starting structure.", "Started from a learned potential's guess instead, DFT relaxes the crystal into another form, with space group P-1 and 22.43 Å³ per atom, which is 20 meV per atom lower, and which the energy above the hull doesn't count."]}, "run_times": {"this_property": ["Our DFT code, r²SCAN single point with density of states (16 atoms, 5×5×5 k-mesh, 900-point k-mesh for the density of states): 91 s on 16 vCPUs (AMD EPYC)."]}}